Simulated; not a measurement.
{"formula": "Rb2MgSnCl6", "space_group": "Fm-3m", "property": "electric field gradients and quadrupole couplings", "method": {"name": "r²SCAN+rVV10", "program": "dft", "known_error": "In our tests on 74 crystals, 83 quadrupole couplings of various elements lay typically 10% from the measured ones, and within 25% four times in five, though small ones can be far off."}, "notes": ["The gradients are for atoms at rest. Vzz is the tensor's principal value of largest size. A coupling is the size of eQVzz/h, for the isotope's tabulated quadrupole moment Q (Stone, IAEA, INDC(NDS)-0833, 2021).", "Spin–orbit coupling is left out, which can move the gradients at and beside Sn. In our tests it moved some heavy elements' by next to nothing, and Bi's in Bi₂Se₃ by over half.", "The remaining notes are on the crystal's structure and ground state.", "The gap of a halide in r²SCAN+rVV10 is typically 25 to 35% too narrow, by our tests."], "values": {"sites": {"Rb": {"Vzz_1e21_V_per_m2": 0.0}, "Mg": {"Vzz_1e21_V_per_m2": 0.0}, "Sn": {"Vzz_1e21_V_per_m2": 0.0}, "Cl": {"Vzz_1e21_V_per_m2": 8.01, "asymmetry": 0.0, "Vzz_axis": "along ⟨100⟩ (along its bonds to Mg and Sn)", "isotope": "35Cl", "quadrupole_coupling_size_MHz": 15.8, "highest_NQR_line_MHz": 7.91}}}, "structure": {"cell": {"a": 10.478}, "sites": [["Rb", "8c", 0.25, 0.25, 0.25], ["Mg", "4a", 0, 0, 0], ["Sn", "4b", 0.5, 0.5, 0.5], ["Cl", "24e", 0.2365, 0, 0]], "relaxed_in": "r²SCAN+rVV10", "starting_structure": "a calculated one from the Open Quantum Materials Database"}, "ground_state": {"method": "r²SCAN+rVV10", "program": "dft", "energy_above_hull_meV_per_atom": 45, "magnetic_order": "none"}, "notes_on_the_results": {"notes": ["Among the atoms of Cl, Vzz lies along 3 different directions.", "By Löwdin's projections, Cl's p orbital along the axis of Vzz holds 1.79 electrons, and the two across it 1.95 each on average. These counts move charge from anions to cations, so they compare only between sites with like neighbours, and to about 0.03 electron. In our tests an imbalance of under 0.2 electron followed the gradient poorly."]}, "run_times": {"this_property": ["r²SCAN+rVV10 single point with electric field gradients (10 atoms, 5×5×5 k-mesh): 11 s on 4 vCPUs (Intel Xeon).", "r²SCAN+rVV10 single point (10 atoms, 5×5×5 k-mesh): 12 s on 4 vCPUs (Intel Xeon).", "Together these used 92 vCPU-seconds."]}}